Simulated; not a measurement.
{"formula": "ScRuH3", "space_group": "Cmc2_1", "property": "orbital make-up of the electronic states", "method": {"name": "r²SCAN, with Löwdin's projections of the states", "program": "our DFT code", "known_error": "In our tests on 61 crystals, our DFT code and VASP agreed within 0.05 eV on a centre and 1 point on a share nine times in ten, but another choice of orbitals often changes a share by 10 to 60% of itself, and typically moves a centre by 0.1 eV, or by 0.3 for an early metal's d and 0.7 for a metal's p."}, "notes": ["Our DFT code projects the states on free atoms' orbitals, made orthogonal by Löwdin's method, and our own script averages over energy, so counts and shares are approximate.", "A shell's centre is the mean energy of the middle 80% of its filled states, over all its element's atoms, and its marks are the means around their 10% and 90% points. Its count includes its share of the bonds, so a formally empty shell has one too.", "Energies are from the valence-band top, and states are counted down to −12 eV, or −17 for Sc 3d. A shell may have gaps between its marks, so its centre is a mean and needn't be a level. Weight in a distant band can pull a mark far out, and the centre too.", "The shares of the highest filled and the lowest empty state are means over any states that are degenerate with them. Those within 0.3 eV can differ, since a flatter band nearby can outweigh that state.", "The rest of the states lies in shells that aren't named, such as most elements' outer s, or in no orbital, as between the atoms. Most metals' empty p shells aren't projected on, so their neighbours' counts and shares take in part of that weight.", "The d shell of Sc is wide enough to take in part of the neighbours' states, so its weight in the filled states can be too high."], "values": {"filled_shells": {"Sc 3d": {"electrons_per_atom": 1.8, "centre_eV": -2.7, "lower_mark_eV": -6.3, "upper_mark_eV": -0.5}, "Ru 4d": {"electrons_per_atom": 7.5, "centre_eV": -2.1, "lower_mark_eV": -5.8, "upper_mark_eV": -0.6}, "H 1s": {"electrons_per_atom": 1.2, "centre_eV": -5.7, "lower_mark_eV": -7.6, "upper_mark_eV": -2.0}}, "shares_within_0.3_eV_of_the_valence_band_top_percent": {"Ru 4d": 62, "Sc 3d": 23, "H 1s": 9, "the rest": 7}, "shares_within_0.3_eV_of_the_conduction_band_bottom_percent": {"Ru 4d": 71, "Sc 3d": 17, "H 1s": 4, "the rest": 9}, "shares_of_the_highest_filled_state_percent": {"Ru 4d": 53, "Sc 3d": 28, "H 1s": 10, "the rest": 10}, "shares_of_the_lowest_empty_state_percent": {"Ru 4d": 81, "Sc 3d": 14, "H 1s": 1, "the rest": 5}}, "structure": {"cell": {"a": 3.295, "b": 11.264, "c": 4.675}, "sites": [["Sc", "4a", 0, 0.1343, 0], ["Ru", "4a", 0, 0.4172, 0.0034], ["H", "4a", 0, 0.0496, 0.5834], ["H", "4a", 0, 0.3091, 0.2485], ["H", "4a", 0, 0.3094, 0.7542]], "relaxed_in": "r²SCAN", "starting_structure": "a calculated one from the Alexandria database"}, "ground_state": {"method": "r²SCAN", "program": "our DFT code", "energy_above_hull_meV_per_atom": 0, "magnetic_order": "none"}, "notes_on_the_results": {"notes": ["The remaining notes are on the crystal's structure and ground state.", "At its size, the gap in r²SCAN is typically 20 to 40% too narrow, by our tests, and can be under half the real one."]}, "run_times": {"this_property": ["Our DFT code, r²SCAN single point with density of states (10 atoms, 486 k-points, 3,888-point k-mesh for the density of states): 28 s on 16 vCPUs (Intel Xeon)."]}}